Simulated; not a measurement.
{"formula": "YZrAu", "space_group": "P2_1/m", "property": "magnetic moments under pressure", "method": {"name": "r²SCAN, from cells of slightly less and more volume with the shape and atoms relaxed, at 0 K", "program": "dft", "known_error": "In our tests of r²SCAN on three strongly magnetic metals, the net moment's fall with pressure was within 12% of the measured one in two of them, but three times too small in YFe₂, and in 29 crystals whose d ln m/d ln V was 1 or more, another meta-GGA found no magnetic order in half, and typically differed by a factor of two in the rest."}, "notes": ["The values leave out spin–orbit coupling."], "caution": "Some of these results are doubtful; see the notes after them.", "values": {"log_moment_slope_with_log_volume": 1.56, "hydrostatic_bulk_modulus_GPa": 83.6}, "structure": {"cell": {"a": 3.722, "b": 4.71, "c": 8.222, "beta": 93.75}, "sites": [["Y", "2e", 0.2191, 0.25, 0.1497], ["Zr", "2e", 0.7554, 0.25, 0.5281], ["Au", "2e", 0.278, 0.25, 0.7832]], "relaxed_in": "r²SCAN", "starting_structure": "a calculated one from the Alexandria database"}, "ground_state": {"method": "r²SCAN", "program": "dft", "energy_above_hull_meV_per_atom": 81, "magnetic_order": "ferromagnetic", "kind_of_order_is_decided_in_this_method": false}, "notes_on_the_results": {"notes": ["With 2% less and more volume (steps of 0.02 in ln V), and the shape and atoms relaxed, in the same magnetic order, the pressure changes by +1.73 and −1.61 GPa, which is a bulk modulus of 83.6 GPa. Each 1% of volume changes a by 0.53%, b by 0.22% and c by 0.24%, and the angles too.", "The integral of the spin density's size, which is 0.16 μB per atom, changes by −3.04% when squeezed and by +3.21% when stretched, so d ln m/d ln V is 1.56. The net moment changes by +0.009 and −0.008 μB per formula unit.", "Its elastic constants didn't settle whether the structure is mechanically stable, and these results are for it with its symmetry kept.", "The remaining notes are on the crystal's structure and ground state.", "The magnetic order is undecided, since the lowest states are too close to rank with confidence. DFT often gives a metal weak moments that the real one lacks, so this one's may not be real."]}, "run_times": {"this_property": ["r²SCAN relaxation in a fixed cell, 9 runs (6 atoms, 640 k-points, spin-polarised): from 15 s (1 step) to 52 s (4 steps) on 16 vCPUs (AMD EPYC), summing to 4.1 min."]}}